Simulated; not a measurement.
{"formula": "Sr3SiO", "space_group": "Pnma", "property": "a calculation that gave no result", "of": {"calculation": "a search for hops in a learned potential", "settings": {"ion": "O", "by": "vacancy"}}, "method": {"name": "a search for hops in a learned potential, for the crystal as relaxed in r²SCAN+rVV10", "program": "UPET 0.3.1, and the DFT code"}, "caution": "The crystal's structure or ground state is in some doubt; see the notes after the results.", "structure": {"cell": {"a": 7.099, "b": 10.044, "c": 7.103}, "sites": [["Sr", "4c", 0.0069, 0.25, 0.0559], ["Sr", "8d", 0.2235, 0.0289, 0.7233], ["Si", "4c", 0.4811, 0.25, -0.004], ["O", "4a", 0, 0, 0]], "relaxed_in": "r²SCAN+rVV10", "starting_structure": "a measured one from the Crystallography Open Database"}, "ground_state": {"method": "r²SCAN+rVV10", "program": "dft", "energy_above_hull_meV_per_atom": 0, "magnetic_order": "none"}, "notes_on_the_results": {"notes": ["No barrier is given for O by vacancies, since the search in the learned potential failed to reach the saddle of a hop that may decide the barrier, and a second search, in PET-OMat, gave no sound path either. So DFT had no sound path to calculate. The search ran in the learned potential PET-MAD, in a supercell of 80 atoms that repeats every 14.2 Å, with the crystal's lattice held. The vacancy and its saddles were then relaxed again in a cell of 320 atoms (20.1 Å), whose energies are given. The potential has no notion of charge. Energies are counted from the vacancy's lowest form. The lowest hops are one of 5.02 Å along b, with its saddle at 3.54 eV; one of 7.10 Å along ⟨111⟩, at 3.56 eV. Of 6 candidate hops, 2 were followed to a saddle. As the potential relaxes them, without DFT, the hops that it followed to a saddle cross the crystal along b at 3.54 eV, which is at best an upper limit. That figure doesn't count as a value. Halfway along, and roughly relaxed by the potential in the smaller cell, one hop whose saddle wasn't reached lies at 3.29 eV. The search broke down there, so that is no result. Its band had its highest image at 5.84 eV when given up, which is no result either. The search was then repeated with PET-OMat as the potential. Halfway along, and roughly relaxed by the potential in the smaller cell, one hop whose saddle wasn't reached lies at 2.32 eV. The search broke down there, so that is no result. Its band had its highest image at 3.95 eV when given up, which is no result either. Every barrier, place, length and energy here, but the perfect crystal's, comes from structures that the learned potential relaxed and DFT didn't. Fixed settings of the search for hops, unless a run says otherwise: BFGS relaxes the defect's forms to 0.015 eV/Å or for 150 steps, whichever comes first. A band starts with 5 to 9 images between its ends, and has springs of 1 eV/Å² and the improved tangent. FIRE moves it to 0.3 eV/Å or for 25 steps, and then, with its top image climbing and looser limits for the others, to 0.04 eV/Å or for 80 steps. A band that passes a resting place is split there. A top image that hasn't settled is then moved on its own, by BFGS. A hop is given up if its ends relax to other places, if over 0.12 eV/Å is left on its top image, or if an atom jumps over 2.2 Å between images. In a larger cell BFGS relaxes each form and saddle to 0.01 eV/Å or for 110 steps, with a saddle kept from moving along its band. Any band still running 120 minutes into the search is stopped, and so is any relaxation at 180 minutes. Within one search, any second potential only recalculates the energies, with no atom moved, and its figures aren't given here.", "The remaining notes are on the crystal's structure and ground state.", "In r²SCAN+rVV10, a gap as narrow as this crystal's is often half the real one, or less."]}, "run_times": {"this_calculation": ["The learned potential PET-MAD, relaxations and nudged elastic bands for a vacancy's hops (79 atoms, at least 2 paths, minima and saddles relaxed again with 319 atoms): 24 min on 16 vCPUs (Intel Xeon).", "The learned potential PET-OMat, relaxations and nudged elastic bands for a vacancy's hops (79 atoms, minima and saddles relaxed again with 319 atoms): 8.8 min on 16 vCPUs (AMD EPYC).", "Together these used 8.7 vCPU-hours."]}}